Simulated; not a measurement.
{"formula": "MgPtAu2O4", "space_group": "P2/m", "property": "Seebeck coefficient against doping and temperature", "of": {"carriers": "electrons"}, "method": {"name": "Boltzmann equation at a constant relaxation time, on r²SCAN's bands with spin–orbit coupling", "program": "The DFT code and BoltzTraP2 26.3.1", "known_error": "In our tests on six undoped semimetals at 300 K, it had the wrong sign in four, and missed the measured coefficients by 9 to 177 μV/K. In later tests with the DFT code on ScAs and WSi₂, whose bands overlap by over 1 eV, it had the right signs, and missed their small coefficients by up to 7 μV/K. In our tests on 18 doped crystals with gaps under 1 eV in r²SCAN, it missed 76 measured coefficients by 24 μV/K in the median, and nine in ten by under 100."}, "notes": ["BoltzTraP2 interpolated the bands from 530 k-points that symmetry leaves distinct, and misses further points near the edges by about 1 meV.", "The undoped values hang on the gap, and the coefficient above all on the assumption that electrons and holes have the same relaxation time.", "Each mass is that of one parabolic band with as many electrons and the same conductivity or Seebeck coefficient. Those are of the electrons alone, and count the undoped crystal's own among them.", "The values without an axis are for grains of all orientations side by side. In so low a symmetry the axes are the conductivity's principal ones, which are found anew at each doping and temperature.", "While one sign of carrier conducts, the coefficient depends on how the relaxation time changes with energy, and not on its length. The second set of values has scattering in proportion to the density of states, which in doped crystals missed measurements by more, nearly always falling short, and sometimes had the wrong sign.", "Doping only moves the Fermi level in the static crystal's bands, which is crude at 10²¹ per cm³. Phonon drag and polarons are left out, and whether the crystal can be so doped or so heated isn't calculated."], "caution": "Some of these results are doubtful; see the notes after them.", "structure": {"cell": {"a": 5.358, "b": 3.121, "c": 6.373, "beta": 106.46}, "sites": [["Mg", "1a", 0, 0, 0], ["Pt", "1e", 0.5, 0.5, 0], ["Au", "1f", 0, 0.5, 0.5], ["Au", "1g", 0.5, 0, 0.5], ["O", "2m", 0.3981, 0, 0.1625], ["O", "2n", 0.115, 0.5, 0.8354]], "relaxed_in": "r²SCAN", "starting_structure": "a calculated one, made by putting other elements into a structure from the Materials Project or the Crystallography Open Database and relaxing it with the learned potential PET-OMat"}, "values": {"net_doping_per_cm3": [1e+18, 1e+19, 1e+20, 1e+21], "seebeck_coefficient_microvolt_per_K": {"300 K": [9, -254, -156, -53], "600 K": [27, -22, -204, -101], "900 K": [13, -1, -127, -137]}, "seebeck_coefficient_with_scattering_by_density_of_states_microvolt_per_K": {"300 K": [184, -72, -108, -17], "600 K": [128, 118, -59, -35], "900 K": [95, 93, 50, -50]}, "seebeck_coefficient_by_axis_microvolt_per_K": {"best conducting": {"300 K": [73, -229, -158, -53], "600 K": [78, 34, -190, -99], "900 K": [60, 47, -83, -133]}, "second": {"300 K": [-46, -292, -154, -54], "600 K": [-9, -80, -227, -104], "900 K": [-11, -36, -205, -143]}, "third": {"300 K": [-144, -252, -155, -52], "600 K": [-137, -140, -201, -98], "900 K": [-153, -150, -136, -134]}}, "conductivity_over_relaxation_time_1e18_per_ohm_m_s": {"300 K": [0.25, 0.43, 3.6, 31], "600 K": [1.9, 1.8, 3.7, 29], "900 K": [4.7, 4.6, 5.2, 26]}, "conductivity_over_relaxation_time_by_axis_1e18_per_ohm_m_s": {"best conducting": {"300 K": [0.44, 0.63, 5.2, 45], "600 K": [3.5, 3.3, 5.5, 42], "900 K": [8.6, 8.4, 8.5, 38]}, "second": {"300 K": [0.21, 0.44, 3.8, 32], "600 K": [1.5, 1.5, 3.8, 30], "900 K": [3.5, 3.5, 4.6, 28]}, "third": {"300 K": [0.11, 0.21, 1.7, 14], "600 K": [0.75, 0.81, 1.8, 13], "900 K": [1.9, 2.0, 2.6, 12]}}, "undoped_seebeck_coefficient_microvolt_per_K": {"300 K": 64, "600 K": 32, "900 K": 15}, "undoped_seebeck_coefficient_with_scattering_by_density_of_states_microvolt_per_K": {"300 K": 199, "600 K": 129, "900 K": 95}, "undoped_seebeck_coefficient_by_axis_microvolt_per_K": {"best conducting": {"300 K": 121, "600 K": 83, "900 K": 61}, "second": {"300 K": 30, "600 K": -2, "900 K": -8}, "third": {"300 K": -125, "600 K": -136, "900 K": -154}}, "undoped_conductivity_over_relaxation_time_1e18_per_ohm_m_s": {"300 K": 0.27, "600 K": 1.9, "900 K": 4.7}, "undoped_conductivity_over_relaxation_time_by_axis_1e18_per_ohm_m_s": {"best conducting": {"300 K": 0.48, "600 K": 3.5, "900 K": 8.6}, "second": {"300 K": 0.22, "600 K": 1.5, "900 K": 3.5}, "third": {"300 K": 0.1, "600 K": 0.75, "900 K": 1.9}}, "undoped_carriers_of_each_sign_per_cm3": {"300 K": 2.5e+18, "600 K": 2e+19, "900 K": 5.9e+19}, "fermi_level_above_the_conduction_band_bottom_eV": {"300 K": [-0.07, -0.03, 0.04, 0.22], "600 K": [-0.09, -0.08, 0.0, 0.2], "900 K": [-0.11, -0.1, -0.04, 0.17]}, "conductivity_mass_in_electron_masses": {"300 K": [0.78, 0.78, 0.79, 0.92], "600 K": [0.83, 0.83, 0.84, 0.99], "900 K": [0.94, 0.94, 0.95, 1.1]}, "seebeck_mass_in_electron_masses": {"300 K": [1.4, 1.4, 1.4, 1.8], "600 K": [1.5, 1.5, 1.5, 1.8], "900 K": [1.7, 1.7, 1.7, 1.8]}, "highest_power_factor_over_relaxation_time_1e10_W_per_m_K2_s": {"300 K": 9.1, "600 K": 29, "900 K": 48}, "doping_at_that_power_factor_per_cm3": {"300 K": 2e+20, "600 K": 8e+20, "900 K": 1e+21}, "seebeck_coefficient_at_that_power_factor_microvolt_per_K": {"300 K": -116, "600 K": -114, "900 K": -137}, "gap_of_these_bands_eV": 0.11}, "ground_state": {"method": "r²SCAN", "program": "dft", "energy_above_hull_meV_per_atom": 0, "magnetic_order": "none"}, "notes_on_the_results": {"notes": ["The undoped crystal's own electrons and holes change the coefficient by 10 μV/K or more up to 10¹⁹ per cm³ at 300 K, up to 10²⁰ at 600 K and up to 10²⁰ at 900 K, and the second set's often at heavier doping and lower temperature too. Those values, of which some even have their sign reversed, hang on the gap, and on giving electrons and holes the same relaxation time. r²SCAN usually makes a gap too narrow. HSE06 gives these bands a gap of 0.75 eV.", "The bands have a gap of 0.11 eV, against a gap of 0.10 eV without spin–orbit coupling. A narrow gap or an overlap can change much with the method, and these results with it.", "Within 0.3 eV of their bottom, the conduction bands have minima at a point near k = (0.5, 0.33, −0.5) (2 valleys) and at the zone-boundary point k = (0.5, 0, 0) (one valley, 0.14 eV higher). Here k is in the reciprocal axes of the conventional cell. Valleys with a barrier of under 15 meV between them count as one.", "The highest power factor is sought among the dopings of 10¹⁷ to 10²¹ per cm³ that give the coefficient the carriers' own sign, and leave the Fermi level within 0.5 eV of the gap. At 900 K it is still rising at one of those limits.", "The remaining notes are on the crystal's structure and ground state.", "In r²SCAN, a gap as narrow as this crystal's is often half the real one, or less."]}, "run_times": {"this_property": ["r²SCAN+SOC single point with band energies, 3 runs (8 atoms, 168 k-points): from 13 s (bands at 109 k-points) to 20 s (bands at 207 k-points) on 16 vCPUs (AMD EPYC), summing to 50 s.", "BoltzTraP2, band interpolation and Boltzmann transport (8 atoms, 4 bands, 530 irreducible k-points): 8 s on 4 vCPUs (AMD EPYC).", "BoltzTraP2, band interpolation and search for valleys (8 atoms, 4 bands, 530 irreducible k-points): 5 s on 4 vCPUs (AMD EPYC).", "Together these used 14 vCPU-minutes."]}}